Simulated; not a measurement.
{"formula": "Ba3Au3Sn8", "space_group": "C2/m", "property": "Mössbauer parameters", "of": {"nucleus": "119Sn"}, "method": {"name": "r²SCAN", "program": "dft", "known_error": "In our tests its isomer shifts missed 27 measured ones by 0.12 mm/s on average, and its splittings were typically a quarter off, and too large for tin(II)."}, "notes": ["The parameters are for atoms at rest. Velocities are for the γ ray of 23.87 keV. The splitting has the sign of eQVzz, for the excited level's tabulated quadrupole moment Q of −132 mb (Stone, IAEA, INDC(NDS)-0833, 2021). A site's number counts its element's sites in the structure's order.", "The isomer shift is against CaSnO₃ or SnO₂, from the density at the nucleus by a straight line that is fitted to the measured shifts of 27 sites. How well it ranks similar crystals hasn't been tested.", "Spin–orbit coupling is left out, which can move the gradients at and beside Au and Sn. In our tests it moved some heavy elements' by next to nothing, and Bi's in Bi₂Se₃ by over half.", "Where the asymmetry is near 1, the signs and Vzz's axis say little."], "values": {"sites": {"Sn1": {"isomer_shift_mm_per_s": 2.25, "quadrupole_splitting_mm_per_s": -0.8, "Vzz_1e21_V_per_m2": 9.15, "asymmetry": 0.57, "Vzz_axis": "along b"}, "Sn2": {"isomer_shift_mm_per_s": 2.22, "quadrupole_splitting_mm_per_s": 1.56, "Vzz_1e21_V_per_m2": -17.8, "asymmetry": 0.6, "Vzz_axis": "at 58° to its shortest bond (to Au)"}, "Sn3": {"isomer_shift_mm_per_s": 2.03, "quadrupole_splitting_mm_per_s": -0.29, "Vzz_1e21_V_per_m2": 3.04, "asymmetry": 0.92, "Vzz_axis": "along b"}, "Sn4": {"isomer_shift_mm_per_s": 2.83, "quadrupole_splitting_mm_per_s": 1.4, "Vzz_1e21_V_per_m2": -16.9, "asymmetry": 0.03, "Vzz_axis": "at 19° to its shortest bond (to Sn)"}}, "mean_isomer_shift_mm_per_s": 2.33}, "structure": {"cell": {"a": 18.568, "b": 4.622, "c": 10.679, "beta": 114.27}, "sites": [["Ba", "2a", 0, 0, 0], ["Ba", "4i", 0.2789, 0, 0.3088], ["Au", "2c", 0, 0, 0.5], ["Au", "4i", 0.3329, 0, 0.9482], ["Sn", "4i", 0.1242, 0, 0.4291], ["Sn", "4i", 0.1744, 0, 0.9128], ["Sn", "4i", 0.388, 0, 0.7458], ["Sn", "4i", 0.4644, 0, 0.2937]], "relaxed_in": "r²SCAN", "starting_structure": "a calculated one from the Alexandria database"}, "ground_state": {"method": "r²SCAN", "program": "dft", "energy_above_hull_meV_per_atom": 96, "magnetic_order": "none"}, "notes_on_the_results": {"notes": ["By Löwdin's projections, Sn1's valence shell holds 1.47 s and 2.71 p electrons, of which the p orbital along the axis of Vzz holds 0.79 electrons, and the two across it 0.96 each on average; Sn2's valence shell holds 1.55 s and 2.79 p electrons, of which the p orbital along the axis of Vzz holds 1.10 electrons, and the two across it 0.85 each on average; Sn4's valence shell holds 1.67 s and 2.37 p electrons, of which the p orbital along the axis of Vzz holds 0.87 electrons, and the two across it 0.75 each on average. These counts move charge from anions to cations, so they compare only between sites with like neighbours, and to about 0.03 electron. In our tests such counts followed large changes of a gradient, but not always those of about 10%. In a few test crystals an s electron was worth about +3.6 mm/s of shift, and a p electron −0.4."]}, "run_times": {"this_property": ["r²SCAN single point with electric field gradients, 2 runs (14 atoms): 23 s (225 k-points) and 32 s (450 k-points) on 16 vCPUs (Intel Xeon).", "r²SCAN single point (14 atoms, 225 k-points): 40 s on 16 vCPUs (Intel Xeon).", "Together these used 25 vCPU-minutes."]}}